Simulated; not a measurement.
{"formula": "Mg3AgSn2", "space_group": "P4/mmm", "property": "Bader charges", "method": {"name": "r²SCAN, with Bader's analysis of the density", "program": "our DFT code", "known_error": "In our tests on over 100 crystals, our DFT code's and VASP's mean charges of an element differed by 0.01 e in the median, and by about 0.3 e at most, in perchlorates, where our DFT code's match a calculation with all the electrons."}, "notes": ["Sites are numbered by element in the order of the structure's list, and are given only where an element's atoms differ by 0.05 e or more.", "A Bader charge is not an oxidation state: in a salt it's usually smaller, and in an alloy it also counts how the atoms share the space.", "Our own script averages the atoms' charges, and gives any maximum of the density on a bond between two like atoms of a non-metal or metalloid to those atoms.", "Electrons between the atoms, as in an electride, count as an atom's unless the density has a maximum there.", "The values leave out spin–orbit coupling."], "structure": {"cell": {"a": 3.298, "c": 11.981}, "sites": [["Mg", "1a", 0, 0, 0], ["Mg", "2g", 0, 0, 0.3616], ["Ag", "1d", 0.5, 0.5, 0.5], ["Sn", "2h", 0.5, 0.5, 0.1804]], "relaxed_in": "r²SCAN", "starting_structure": "a calculated one from the Alexandria database"}, "values": {"mean_charges_e": {"Mg": 1.49, "Ag": -1.79, "Sn": -1.35}, "charges_of_unlike_sites_e": {"Mg1": 1.44, "Mg2": 1.52}, "mean_basin_volumes_Å3": {"Mg": 7.4, "Ag": 32.5, "Sn": 37.8}}, "ground_state": {"method": "r²SCAN", "program": "our DFT code", "energy_above_hull_meV_per_atom": 108, "magnetic_order": "none"}, "run_times": {"this_property": ["Our DFT code, r²SCAN single point with Bader charges (6 atoms, 726 k-points): 18 s on 4 vCPUs (AMD EPYC)."]}}